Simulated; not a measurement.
{"formula": "CaBi2Ta2O9", "space_group": "Cmc2_1", "property": "point defect", "of": {"defect": "La on Ca's site"}, "method": {"name": "r²SCAN supercell at one k-point, searched from several starting structures in PBEsol, corrected for its size, and set against HSE06's band edges", "program": "VASP 6.6.1, with our DFT code for the band edges and the permittivity, and pydefect 0.10.1 for the correction", "known_error": "Twenty donors' levels were 0.15 eV from measured ones on average, but the seven deeper than 0.1 eV were 0.4 off and the worst 1.4; formation energies were 0.5 eV off for Schottky and Frenkel pairs, nearly all in halides, and a like calculation of neutral oxygen vacancies was 0.8 eV off."}, "notes": ["Charges from +1 to −1 were calculated, in a supercell of 112 atoms whose images lie 11.0 Å apart. There, at one mean-value k-point, away from Γ, VASP relaxed ten defect structures with PBEsol, and then, with r²SCAN, the best at each charge that the defect held. A relaxation stops, often at its first step in the second functional, once it is predicted to gain under 4 meV more in the first or 8 meV in the second, and that gain is counted. One that runs out of steps may have up to 50 meV left. The size correction (after Kumagai and Oba) uses a static permittivity of 55 to 68 by axis.", "Only the nearest neighbours are listed, so longer bonds may be left out. In such a compound of Bi and Ta, HSE06's gap may be too wide as well as too narrow, and the levels' depths err with it. The edges' error also passes into the formation energies of charged states, and of those with a shallow or localised carrier.", "The remaining notes are on the crystal's structure and ground state.", "With spin–orbit coupling a gap in r²SCAN is usually too narrow, so it needn't be nearer the real one than the gap without."], "caution": "Some of these results are doubtful; see the notes after them.", "values": {"host_band_gap_eV": 4.25, "stable_charges": [1, 0], "further_charges_may_be_stable": true, "transition_levels": [{"charges": "+1/0", "above_valence_band_eV": null, "below_conduction_band_eV": null}], "formation_energy_with_fermi_level_at_valence_band_top_eV": {"+1": -2.74, "0": null}, "formation_energy_with_fermi_level_in_mid_gap_eV": -0.61, "growth_for_these_energies": {"favours_the_defect": "most", "chemical_potentials_from_elements_at_0_K_eV": {"La": -6.57, "Ca": -5.19}, "in_equilibrium_with": ["elemental Bi", "solid Bi₄Ta₂O₁₁ from the Materials Project", "solid BiTaO₄ from the Materials Project", "solid LaTaO₄ from the Materials Project"]}, "unpaired_electrons": {"+1": 0, "0": 1}}, "structure": {"cell": {"a": 25.101, "b": 5.435, "c": 5.491}, "sites": [["Ca", "4a", 0, 0.2447, 0], ["Bi", "8b", 0.1989, 0.2213, 0.0418], ["Ta", "8b", 0.0815, 0.2525, 0.4659], ["O", "4a", 0, 0.3274, 0.4297], ["O", "8b", 0.0615, 0.0371, 0.7342], ["O", "8b", 0.0858, 0.4483, 0.1515], ["O", "8b", 0.1543, 0.1722, 0.4522], ["O", "8b", 0.251, 0.484, 0.2635]], "relaxed_in": "r²SCAN", "starting_structure": "a measured one from the Crystallography Open Database"}, "ground_state": {"method": "r²SCAN", "program": "our DFT code", "energy_above_hull_meV_per_atom": 0, "magnetic_order": "none"}, "notes_on_the_results": {"notes": ["Aligned by the mean electrostatic potential, HSE06's valence-band top lies 0.54 eV below r²SCAN's, and its conduction-band bottom 0.28 eV above r²SCAN's, whose gap is 3.43 eV with the supercell's settings. These values leave out spin–orbit coupling, which narrows the ground state's gap by 0.15 eV. Unless it is said below, a deep level stays put while those edges move, so its depth changes by that edge's shift.", "It isn't known whether the defect can turn negative.", "At a charge of +1, it has 8 O at 2.38 to 2.60 Å, where Ca had 8 O at 2.36 to 2.56 Å. At a charge of 0 the defect has the localised electron. 38% of its orbital is on one Ta, with 39% in all on four more Ta, up to 5.5 Å away. The first Ta's 6 bonds to O, of 1.87 to 2.13 Å, change by between −0.02 and +0.09 Å.", "Where La has a partly filled d or f shell, its levels are less sure, since r²SCAN misplaces such a shell. At a charge of −1 the extra electrons spread widely from each of the search's usual starting structures that settled in PBEsol, whose conduction band lies too low. So four distorted starting structures were relaxed again at a k-point where that band lies 0.36 eV higher. None gave a settled structure with those electrons localised in the gap. A DX centre isn't ruled out.", "These further numbers aren't settled. The distortion that traps the electron costs 0.70 eV, so that its light would peak at 3.43 eV.", "At a charge of 0 the electron is loosely trapped. In our tests such ones came out up to 1.1 eV deeper than in HSE06, so that charge's energy and levels aren't settled.", "These numbers aren't settled, and are only for information. With the Fermi level at the valence-band top, the formation energy came out at 1.39 eV at a charge of 0. A localised carrier's energy is from an orbital of the distorted cell without it, and moves with its band edge from r²SCAN to HSE06. Counted from the valence-band top, the runs put the level (+1/0) at 4.12 eV.", "O₂ is taken as no richer than at 1000 K and 1 bar, and all else is at 0 K. With the Fermi level less than 2.74 eV above the valence-band top its energy is below zero, so it would form until it had pushed the Fermi level back.", "The remaining notes are on the crystal's structure and ground state.", "Learned potentials relaxed some other structures of this formula and put them higher, and DFT didn't calculate them, so one may still be lower.", "Without spin–orbit coupling, a wide gap in r²SCAN of an oxide of Bi is typically within about 10% of the measured edge of absorption."]}, "run_times": {"this_property": ["Our DFT code, r²SCAN single point (28 atoms, 36 k-points): 22 s on 4 vCPUs (AMD EPYC).", "Our DFT code, HSE06 single point with band energies (28 atoms, 20 k-points, bands at 2 k-points): 2.3 min on 16 vCPUs (AMD EPYC).", "Our DFT code, r²SCAN single point with band energies (28 atoms, 72 k-points, bands at 4 k-points): 21 s on 16 vCPUs (AMD EPYC).", "Our DFT code, r²SCAN DFPT Γ-point phonons, permittivity and Born charges with their ground state (28 atoms, 36 k-points, further k-points of its own for the field's response): 5.5 min on 4 vCPUs (Intel Xeon 6975P-C).", "Our DFT code, r²SCAN DFPT Γ-point phonons with their ground state (28 atoms, 100 k-points): 2.7 min on 16 vCPUs (AMD EPYC).", "pydefect, finite-size charge corrections, 17 runs: 2 to 3 s each on 4 vCPUs (AMD EPYC), summing to 38 s.", "Its runs, timed or not, include those on the perfect crystal, and any on an element, but not those behind its hull of competing phases."]}}